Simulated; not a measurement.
{"formula": "Th2IrAs2", "space_group": "P6_3/mmc", "property": "orbital make-up of the electronic states", "method": {"name": "r²SCAN, with Löwdin's projections of the states", "program": "our DFT code", "known_error": "In our tests on 61 crystals, our DFT code and VASP agreed within 0.05 eV on a centre and 1 point on a share nine times in ten, but another choice of orbitals often changes a share by 10 to 60% of itself, and typically moves a centre by 0.1 eV, or by 0.3 for an early metal's d and 0.7 for a metal's p."}, "notes": ["Our DFT code projects the states on free atoms' orbitals, made orthogonal by Löwdin's method, and our own script averages over energy, so counts and shares are approximate.", "A shell's centre is the mean energy of the middle 80% of its filled states, over all its element's atoms, and its marks are the means around their 10% and 90% points. Its count includes its share of the bonds, so a formally empty shell has one too.", "Energies are from the Fermi level, and states are counted down to −12 eV, or −17 for Th 6d, As 4s and As 4p. A shell may have gaps between its marks, so its centre is a mean and needn't be a level. Weight in a distant band can pull a mark far out, and the centre too.", "Densities of states are of both spins, and are converged to about 5%, except beside narrow peaks and in dips. Those at the Fermi level are averaged over about 0.1 eV, so beside a steep edge they take in its tail.", "The rest of the states lies in shells that aren't named, such as most elements' outer s, or in no orbital, as between the atoms. Most metals' empty p shells aren't projected on, so their neighbours' counts and shares take in part of that weight.", "The d shell of Th is wide enough to take in part of the neighbours' states, so its weight in the filled states and at the Fermi level can be too high.", "The f shell of Th is empty in the free atom, so its count is mixed in from other states, and its weight in the filled states and at the Fermi level depends much on the projection.", "These states are calculated without spin–orbit coupling, which would split Ir 5d, Th 5f and Th 6d."], "values": {"filled_shells": {"Th 6d": {"electrons_per_atom": 2.6, "centre_eV": -2.94, "lower_mark_eV": null, "upper_mark_eV": -0.4}, "Th 5f": {"electrons_per_atom": 0.6, "centre_eV": -1.99, "lower_mark_eV": -4.7, "upper_mark_eV": -0.3}, "Ir 5d": {"electrons_per_atom": 7.9, "centre_eV": -2.93, "lower_mark_eV": -5.1, "upper_mark_eV": -1.1}, "As 4s": {"electrons_per_atom": 1.4, "centre_eV": -11.28, "lower_mark_eV": -12.3, "upper_mark_eV": -8.8}, "As 4p": {"electrons_per_atom": 3.6, "centre_eV": -3.37, "lower_mark_eV": -5.8, "upper_mark_eV": -1.3}}, "states_at_the_fermi_level_per_eV_per_atom": 0.62, "mean_states_per_eV_per_atom_in_ranges_from_the_fermi_level": {"−1.5 to 0 eV": 0.59, "−0.3 to 0 eV": 0.59, "0 to 0.3 eV": 0.5, "0 to 1.5 eV": 0.45}, "shares_at_the_fermi_level_percent": {"Th 6d": 61, "Th 5f": 16, "Ir 5d": 10, "As 4p": 5, "the rest": 7}, "states_at_the_fermi_level_per_eV_per_atom_of_its_element": {"Th 6d": 0.94, "Th 5f": 0.25, "Ir 5d": 0.3, "As 4s": 0.005, "As 4p": 0.084}}, "structure": {"cell": {"a": 4.288, "c": 14.918}, "sites": [["Th", "4f", "1/3", "2/3", 0.6204], ["Ir", "2b", 0, 0, 0.25], ["As", "2a", 0, 0, 0], ["As", "2c", "1/3", "2/3", 0.25]], "relaxed_in": "r²SCAN", "starting_structure": "a calculated one from the Alexandria database"}, "ground_state": {"method": "r²SCAN", "program": "our DFT code", "energy_above_hull_meV_per_atom": 0, "magnetic_order": "none"}, "notes_on_the_results": {"notes": ["Part of Th 6d lies far down, among the s bands, which pull its lower mark down to −8.4 eV, so that isn't given as a value.", "Within 1.5 eV of the Fermi level the density of states, per eV and atom and averaged over about 0.1 eV, is highest (1.04) at −1.00 eV. It stays above half of that from −1.98 to −0.83 eV, which reaches beyond those 1.5 eV. Within 1.5 eV of the Fermi level it is lowest (0.070) at +1.25 eV."]}, "run_times": {"this_property": ["Our DFT code, r²SCAN single point with density of states (10 atoms, 300 k-points, 1,620-point k-mesh for the density of states): 26 s on 16 vCPUs (Intel Xeon)."]}}